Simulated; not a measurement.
{"formula": "Sr2RuPdN", "space_group": "P4/mmm", "property": "electric field gradients and quadrupole couplings", "method": {"name": "r²SCAN", "program": "dft", "known_error": "In our tests on 74 crystals, 83 quadrupole couplings of various elements lay typically 10% from the measured ones, and within 25% four times in five, though small ones can be far off."}, "notes": ["The gradients are for atoms at rest. Vzz is the tensor's principal value of largest size. A coupling is the size of eQVzz/h, for the isotope's tabulated quadrupole moment Q (Stone, IAEA, INDC(NDS)-0833, 2021)."], "caution": "Some of these results are doubtful; see the notes after them.", "structure": {"cell": {"a": 5.339, "c": 3.762}, "sites": [["Sr", "2e", 0, 0.5, 0.5], ["Ru", "1a", 0, 0, 0], ["Pd", "1c", 0.5, 0.5, 0], ["N", "1b", 0, 0, 0.5]], "relaxed_in": "r²SCAN", "starting_structure": "a calculated one from the Alexandria database"}, "values": {"sites": {"Sr": {"Vzz_1e21_V_per_m2": -8.84, "asymmetry": 0.32, "isotope": "87Sr", "quadrupole_coupling_size_MHz": 65.2, "highest_NQR_line_MHz": 10.8}, "Ru": {"Vzz_1e21_V_per_m2": -22.3, "asymmetry": 0.0, "isotope": "101Ru", "quadrupole_coupling_size_MHz": 248, "highest_NQR_line_MHz": 74.4}, "Pd": {"Vzz_1e21_V_per_m2": null}, "N": {"Vzz_1e21_V_per_m2": -5.64, "asymmetry": 0.0, "Vzz_axis": "along c (towards a neighbouring Ru)", "isotope": "14N", "quadrupole_coupling_size_MHz": 2.79, "highest_NQR_line_MHz": 2.09}}}, "ground_state": {"method": "r²SCAN", "program": "dft", "energy_above_hull_meV_per_atom": 118, "magnetic_order": "none"}, "notes_on_the_results": {"notes": ["In 10²¹ V/m², Vzz comes out as +3.76 (asymmetry 0.00) at Pd. That isn't given as a value, since it's what is left of large parts that cancel, on which our codes have disagreed.", "By Löwdin's projections, N's p orbital along the axis of Vzz holds 1.46 electrons, and the two across it 1.30 each on average. These counts move charge from anions to cations, so they compare only between sites with like neighbours, and to about 0.03 electron. In our tests an imbalance of under 0.2 electron followed the gradient poorly.", "At Sr and Ru, a coarser mesh of k-points may change the gradient by up to a quarter, or by 0.04 × 10²¹ V/m² where it is small."]}, "run_times": {"this_property": ["r²SCAN single point with electric field gradients, 2 runs (5 atoms): 13 s (1,764 k-points) and 25 s (3,630 k-points) on 4 vCPUs (AMD EPYC).", "r²SCAN single point (5 atoms, 800 k-points): 13 s on 4 vCPUs (AMD EPYC).", "Together these used 3.4 vCPU-minutes."]}}